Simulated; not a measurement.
{"series": "exchange with a surface group, as a guest atom changes (reaction: Ge₂H₆(g) + H* → GeH₃* + GeH₄(g); crystal: Si; face: (001)-2×1; cover of the other sites: H; at a surface Si atom)", "what_changes": "a guest atom", "about": "These values are gathered from the members' own records, and the series may have further members that aren't given here. A pair of members is compared in the methods that have both. The methods disagree on it if two put it in opposite orders, each by more than any stated margin, and it's otherwise too close to tell if one is within that margin. Signs are counted likewise. A percentage is null where the mean size is within the margin. Agreement between methods doesn't show that they're right.", "quantities": [{"quantity": "the barrier from the lowest earlier minimum on the surface to the saddle, in eV", "methods_and_checks": [{"for": ["none", "with one C atom just under the site", "with one Ge atom just under the site"], "about": "Plane-wave PAW DFT on slabs in the DFT code, with no zero-point terms. A learned potential proposed the structures, r²SCAN+rVV10 converged them, and any other method is a single point on those. This sort of step hasn't been checked against measurements. Where 17 of our saddles' energies from the gas were set against experiments, mostly for small molecules on silicon and metals, r²SCAN+rVV10 was off by 0.38 eV on average (70% of their mean size), and too low in 16. On the same structures the error was 0.30 eV (55%) in rev-vdW-DF2, 0.28 eV (51%) in RPBE. RPBE has no dispersion term, so can put a state that dispersion binds, as it does a large adsorbed molecule, far too high. The methods' agreement is therefore also counted without it. A value “on a cluster” is a hybrid's on the slab, corrected to the named method on a cluster that is cut from it, and so isn't independent of that hybrid's."}, {"for": ["with one P atom just under the site"], "about": "Plane-wave PAW DFT on slabs in the DFT code, with no zero-point terms. A learned potential proposed the structures, r²SCAN+rVV10 converged them, and any other method is a single point on those. This sort of step hasn't been checked against measurements. Where 17 of our saddles' energies from the gas were set against experiments, mostly for small molecules on silicon and metals, r²SCAN+rVV10 was off by 0.38 eV on average (70% of their mean size), and too low in 16. On the same structures the error was 0.30 eV (55%) in rev-vdW-DF2, 0.28 eV (51%) in RPBE. RPBE has no dispersion term, so can put a state that dispersion binds, as it does a large adsorbed molecule, far too high. The methods' agreement is therefore also counted without it."}], "members": [{"member": "none", "note": "Its own record lists a doubt.", "r²SCAN+rVV10": 1.78, "CCSD(T) on a cluster": 1.96, "HSE06-D3(BJ)": 1.88, "rev-vdW-DF2": 1.66, "RPBE": 1.42, "ωB97M-V": 1.94}, {"member": "with one C atom just under the site", "r²SCAN+rVV10": 1.58, "CCSD(T) on a cluster": 1.78, "HSE06-D3(BJ)": 1.66, "rev-vdW-DF2": 1.41, "RPBE": 1.24, "ωB97M-V": 1.76}, {"member": "with one Ge atom just under the site", "note": "Only a part of the step has a saddle."}, {"member": "with one P atom just under the site", "note": "Its value was withheld."}], "agreement": {"margin": 0.03, "all methods but CCSD(T) on a cluster and RPBE": {"on_each_member's_sign": {"agree": 2, "disagree": 0}, "on_each_pair's_order": {"agree": 1, "disagree": 0}}, "all methods": {"on_each_member's_sign": {"agree": 2, "disagree": 0}, "on_each_pair's_order": {"agree": 1, "disagree": 0}}, "HSE06-D3(BJ) against r²SCAN+rVV10": {"on_each_member's_sign": {"agree": 2, "disagree": 0}, "on_each_pair's_order": {"agree": 1, "disagree": 0}, "mean_difference": 0.09, "mean_absolute_difference_as_percent_of_the_mean_size": 5.4, "mean_absolute_difference_in_changes_between_members_as_percent_of_their_mean_size": 10.0}, "rev-vdW-DF2 against r²SCAN+rVV10": {"on_each_member's_sign": {"agree": 2, "disagree": 0}, "on_each_pair's_order": {"agree": 1, "disagree": 0}, "mean_difference": -0.145, "mean_absolute_difference_as_percent_of_the_mean_size": 8.6, "mean_absolute_difference_in_changes_between_members_as_percent_of_their_mean_size": 25.0}, "ωB97M-V against r²SCAN+rVV10": {"on_each_member's_sign": {"agree": 2, "disagree": 0}, "on_each_pair's_order": {"agree": 1, "disagree": 0}, "mean_difference": 0.17, "mean_absolute_difference_as_percent_of_the_mean_size": 10.1, "mean_absolute_difference_in_changes_between_members_as_percent_of_their_mean_size": 10.0}, "CCSD(T) on a cluster against r²SCAN+rVV10": {"on_each_member's_sign": {"agree": 2, "disagree": 0}, "on_each_pair's_order": {"agree": 1, "disagree": 0}, "mean_difference": 0.19, "mean_absolute_difference_as_percent_of_the_mean_size": 11.3, "mean_absolute_difference_in_changes_between_members_as_percent_of_their_mean_size": 10.0}, "RPBE against r²SCAN+rVV10": {"on_each_member's_sign": {"agree": 2, "disagree": 0}, "on_each_pair's_order": {"agree": 1, "disagree": 0}, "mean_difference": -0.35, "mean_absolute_difference_as_percent_of_the_mean_size": 20.8, "mean_absolute_difference_in_changes_between_members_as_percent_of_their_mean_size": 10.0}}}, {"quantity": "the largest rise on the whole way from the reactants to the products, any desorption included, in eV", "methods_and_checks": [{"for": ["none", "with one C atom just under the site", "with one Ge atom just under the site"], "about": "Plane-wave PAW DFT on slabs in the DFT code, with no zero-point terms. A learned potential proposed the structures, r²SCAN+rVV10 converged them, and any other method is a single point on those. This sort of step hasn't been checked against measurements. Where 17 of our saddles' energies from the gas were set against experiments, mostly for small molecules on silicon and metals, r²SCAN+rVV10 was off by 0.38 eV on average (70% of their mean size), and too low in 16. On the same structures the error was 0.30 eV (55%) in rev-vdW-DF2, 0.28 eV (51%) in RPBE. RPBE has no dispersion term, so can put a state that dispersion binds, as it does a large adsorbed molecule, far too high. The methods' agreement is therefore also counted without it. A value “on a cluster” is a hybrid's on the slab, corrected to the named method on a cluster that is cut from it, and so isn't independent of that hybrid's."}, {"for": ["with one P atom just under the site"], "about": "Plane-wave PAW DFT on slabs in the DFT code, with no zero-point terms. A learned potential proposed the structures, r²SCAN+rVV10 converged them, and any other method is a single point on those. This sort of step hasn't been checked against measurements. Where 17 of our saddles' energies from the gas were set against experiments, mostly for small molecules on silicon and metals, r²SCAN+rVV10 was off by 0.38 eV on average (70% of their mean size), and too low in 16. On the same structures the error was 0.30 eV (55%) in rev-vdW-DF2, 0.28 eV (51%) in RPBE. RPBE has no dispersion term, so can put a state that dispersion binds, as it does a large adsorbed molecule, far too high. The methods' agreement is therefore also counted without it."}], "members": [{"member": "none", "note": "Its own record lists a doubt.", "r²SCAN+rVV10": 1.78, "CCSD(T) on a cluster": 1.96, "HSE06-D3(BJ)": 1.88, "rev-vdW-DF2": 1.66, "RPBE": 1.8, "ωB97M-V": 1.94}, {"member": "with one C atom just under the site", "r²SCAN+rVV10": 1.58, "CCSD(T) on a cluster": 1.78, "HSE06-D3(BJ)": 1.66, "rev-vdW-DF2": 1.41, "RPBE": 1.61, "ωB97M-V": 1.76}, {"member": "with one Ge atom just under the site", "note": "Its own record lists a doubt. One of its bonds parts where no saddle was located, so its value may be too low.", "r²SCAN+rVV10": 1.61, "CCSD(T) on a cluster": 1.79, "HSE06-D3(BJ)": 1.68, "rev-vdW-DF2": 1.44, "RPBE": 1.69, "ωB97M-V": 1.79}, {"member": "with one P atom just under the site", "note": "Its value was withheld."}], "agreement": {"margin": 0.03, "all methods but CCSD(T) on a cluster and RPBE": {"on_each_member's_sign": {"agree": 3, "disagree": 0}, "on_each_pair's_order": {"agree": 2, "disagree": 0, "too_close_to_tell": 1}}, "all methods": {"on_each_member's_sign": {"agree": 3, "disagree": 0}, "on_each_pair's_order": {"agree": 2, "disagree": 0, "too_close_to_tell": 1}}, "HSE06-D3(BJ) against r²SCAN+rVV10": {"on_each_member's_sign": {"agree": 3, "disagree": 0}, "on_each_pair's_order": {"agree": 2, "disagree": 0, "too_close_to_tell": 1}, "mean_difference": 0.0833, "mean_absolute_difference_as_percent_of_the_mean_size": 5.0, "mean_absolute_difference_in_changes_between_members_as_percent_of_their_mean_size": 15.0}, "rev-vdW-DF2 against r²SCAN+rVV10": {"on_each_member's_sign": {"agree": 3, "disagree": 0}, "on_each_pair's_order": {"agree": 2, "disagree": 0, "too_close_to_tell": 1}, "mean_difference": -0.153, "mean_absolute_difference_as_percent_of_the_mean_size": 9.3, "mean_absolute_difference_in_changes_between_members_as_percent_of_their_mean_size": 25.0}, "ωB97M-V against r²SCAN+rVV10": {"on_each_member's_sign": {"agree": 3, "disagree": 0}, "on_each_pair's_order": {"agree": 2, "disagree": 0, "too_close_to_tell": 1}, "mean_difference": 0.173, "mean_absolute_difference_as_percent_of_the_mean_size": 10.5, "mean_absolute_difference_in_changes_between_members_as_percent_of_their_mean_size": 10.0}, "CCSD(T) on a cluster against r²SCAN+rVV10": {"on_each_member's_sign": {"agree": 3, "disagree": 0}, "on_each_pair's_order": {"agree": 2, "disagree": 0, "too_close_to_tell": 1}, "mean_difference": 0.187, "mean_absolute_difference_as_percent_of_the_mean_size": 11.3, "mean_absolute_difference_in_changes_between_members_as_percent_of_their_mean_size": 10.0}, "RPBE against r²SCAN+rVV10": {"on_each_member's_sign": {"agree": 3, "disagree": 0}, "on_each_pair's_order": {"agree": 2, "disagree": 0, "too_close_to_tell": 1}, "mean_difference": 0.0433, "mean_absolute_difference_as_percent_of_the_mean_size": 2.6, "mean_absolute_difference_in_changes_between_members_as_percent_of_their_mean_size": 30.0}}}, {"quantity": "the saddle's energy from the gas, in eV", "methods_and_checks": [{"for": ["none", "with one C atom just under the site", "with one Ge atom just under the site"], "about": "Plane-wave PAW DFT on slabs in the DFT code, with no zero-point terms. A learned potential proposed the structures, r²SCAN+rVV10 converged them, and any other method is a single point on those. This sort of step hasn't been checked against measurements. Where 17 of our saddles' energies from the gas were set against experiments, mostly for small molecules on silicon and metals, r²SCAN+rVV10 was off by 0.38 eV on average (70% of their mean size), and too low in 16. On the same structures the error was 0.30 eV (55%) in rev-vdW-DF2, 0.28 eV (51%) in RPBE. RPBE has no dispersion term, so can put a state that dispersion binds, as it does a large adsorbed molecule, far too high. The methods' agreement is therefore also counted without it. A value “on a cluster” is a hybrid's on the slab, corrected to the named method on a cluster that is cut from it, and so isn't independent of that hybrid's."}, {"for": ["with one P atom just under the site"], "about": "Plane-wave PAW DFT on slabs in the DFT code, with no zero-point terms. A learned potential proposed the structures, r²SCAN+rVV10 converged them, and any other method is a single point on those. This sort of step hasn't been checked against measurements. Where 17 of our saddles' energies from the gas were set against experiments, mostly for small molecules on silicon and metals, r²SCAN+rVV10 was off by 0.38 eV on average (70% of their mean size), and too low in 16. On the same structures the error was 0.30 eV (55%) in rev-vdW-DF2, 0.28 eV (51%) in RPBE. RPBE has no dispersion term, so can put a state that dispersion binds, as it does a large adsorbed molecule, far too high. The methods' agreement is therefore also counted without it."}], "members": [{"member": "none", "note": "Its own record lists a doubt.", "r²SCAN+rVV10": 1.44, "CCSD(T) on a cluster": 1.49, "HSE06-D3(BJ)": 1.34, "rev-vdW-DF2": 1.32, "RPBE": 1.8, "ωB97M-V": 1.45}, {"member": "with one C atom just under the site", "r²SCAN+rVV10": 1.24, "CCSD(T) on a cluster": 1.31, "HSE06-D3(BJ)": 1.14, "rev-vdW-DF2": 1.08, "RPBE": 1.61, "ωB97M-V": 1.29}, {"member": "with one Ge atom just under the site", "note": "Only a part of the step has a saddle."}, {"member": "with one P atom just under the site", "note": "Its value was withheld."}], "agreement": {"margin": 0.03, "all methods but CCSD(T) on a cluster and RPBE": {"on_each_member's_sign": {"agree": 2, "disagree": 0}, "on_each_pair's_order": {"agree": 1, "disagree": 0}}, "all methods": {"on_each_member's_sign": {"agree": 2, "disagree": 0}, "on_each_pair's_order": {"agree": 1, "disagree": 0}}, "HSE06-D3(BJ) against r²SCAN+rVV10": {"on_each_member's_sign": {"agree": 2, "disagree": 0}, "on_each_pair's_order": {"agree": 1, "disagree": 0}, "mean_difference": -0.1, "mean_absolute_difference_as_percent_of_the_mean_size": 7.5, "mean_absolute_difference_in_changes_between_members_as_percent_of_their_mean_size": 0.0}, "rev-vdW-DF2 against r²SCAN+rVV10": {"on_each_member's_sign": {"agree": 2, "disagree": 0}, "on_each_pair's_order": {"agree": 1, "disagree": 0}, "mean_difference": -0.14, "mean_absolute_difference_as_percent_of_the_mean_size": 10.4, "mean_absolute_difference_in_changes_between_members_as_percent_of_their_mean_size": 20.0}, "ωB97M-V against r²SCAN+rVV10": {"on_each_member's_sign": {"agree": 2, "disagree": 0}, "on_each_pair's_order": {"agree": 1, "disagree": 0}, "mean_difference": 0.03, "mean_absolute_difference_as_percent_of_the_mean_size": 2.2, "mean_absolute_difference_in_changes_between_members_as_percent_of_their_mean_size": 20.0}, "CCSD(T) on a cluster against r²SCAN+rVV10": {"on_each_member's_sign": {"agree": 2, "disagree": 0}, "on_each_pair's_order": {"agree": 1, "disagree": 0}, "mean_difference": 0.06, "mean_absolute_difference_as_percent_of_the_mean_size": 4.5, "mean_absolute_difference_in_changes_between_members_as_percent_of_their_mean_size": 10.0}, "RPBE against r²SCAN+rVV10": {"on_each_member's_sign": {"agree": 2, "disagree": 0}, "on_each_pair's_order": {"agree": 1, "disagree": 0}, "mean_difference": 0.365, "mean_absolute_difference_as_percent_of_the_mean_size": 27.2, "mean_absolute_difference_in_changes_between_members_as_percent_of_their_mean_size": 5.0}}}, {"quantity": "the adsorption energy, in eV", "methods_and_checks": [{"for": ["none", "with one C atom just under the site", "with one Ge atom just under the site"], "about": "Plane-wave PAW DFT on slabs in the DFT code, with no zero-point terms. A learned potential proposed the structures, r²SCAN+rVV10 converged them, and any other method is a single point on those. This sort of step hasn't been checked against measurements. Where 17 of our saddles' energies from the gas were set against experiments, mostly for small molecules on silicon and metals, r²SCAN+rVV10 was off by 0.38 eV on average (70% of their mean size), and too low in 16. On the same structures the error was 0.30 eV (55%) in rev-vdW-DF2, 0.28 eV (51%) in RPBE. RPBE has no dispersion term, so can put a state that dispersion binds, as it does a large adsorbed molecule, far too high. The methods' agreement is therefore also counted without it. A value “on a cluster” is a hybrid's on the slab, corrected to the named method on a cluster that is cut from it, and so isn't independent of that hybrid's."}, {"for": ["with one P atom just under the site"], "about": "Plane-wave PAW DFT on slabs in the DFT code, with no zero-point terms. A learned potential proposed the structures, r²SCAN+rVV10 converged them, and any other method is a single point on those. This sort of step hasn't been checked against measurements. Where 17 of our saddles' energies from the gas were set against experiments, mostly for small molecules on silicon and metals, r²SCAN+rVV10 was off by 0.38 eV on average (70% of their mean size), and too low in 16. On the same structures the error was 0.30 eV (55%) in rev-vdW-DF2, 0.28 eV (51%) in RPBE. RPBE has no dispersion term, so can put a state that dispersion binds, as it does a large adsorbed molecule, far too high. The methods' agreement is therefore also counted without it."}], "members": [{"member": "none", "note": "Its own record lists a doubt.", "r²SCAN+rVV10": -0.35, "CCSD(T) on a cluster": -0.47, "HSE06-D3(BJ)": -0.54, "rev-vdW-DF2": -0.34, "RPBE": 0.38, "ωB97M-V": -0.49}, {"member": "with one C atom just under the site", "r²SCAN+rVV10": -0.34, "CCSD(T) on a cluster": -0.47, "HSE06-D3(BJ)": -0.52, "rev-vdW-DF2": -0.33, "RPBE": 0.37, "ωB97M-V": -0.48}, {"member": "with one Ge atom just under the site", "note": "Its own record lists a doubt.", "r²SCAN+rVV10": -0.35, "CCSD(T) on a cluster": -0.47, "HSE06-D3(BJ)": -0.54, "rev-vdW-DF2": -0.35, "RPBE": 0.38, "ωB97M-V": -0.49}, {"member": "with one P atom just under the site", "note": "Its own record lists a doubt. The program warned of one of its states in HSE06-D3(BJ).", "r²SCAN+rVV10": -0.33, "HSE06-D3(BJ)": -0.52, "rev-vdW-DF2": -0.33, "RPBE": 0.38}], "agreement": {"margin": 0.03, "all methods but CCSD(T) on a cluster and RPBE": {"on_each_member's_sign": {"agree": 4, "disagree": 0}, "on_each_pair's_order": {"agree": 0, "disagree": 0, "too_close_to_tell": 6}}, "all methods": {"on_each_member's_sign": {"agree": 0, "disagree": 4}, "on_each_pair's_order": {"agree": 0, "disagree": 0, "too_close_to_tell": 6}}, "HSE06-D3(BJ) against r²SCAN+rVV10": {"on_each_member's_sign": {"agree": 4, "disagree": 0}, "on_each_pair's_order": {"agree": 0, "disagree": 0, "too_close_to_tell": 6}, "mean_difference": -0.188, "mean_absolute_difference_as_percent_of_the_mean_size": 54.7, "mean_absolute_difference_in_changes_between_members_as_percent_of_their_mean_size": null}, "rev-vdW-DF2 against r²SCAN+rVV10": {"on_each_member's_sign": {"agree": 4, "disagree": 0}, "on_each_pair's_order": {"agree": 0, "disagree": 0, "too_close_to_tell": 6}, "mean_difference": 0.005, "mean_absolute_difference_as_percent_of_the_mean_size": 1.5, "mean_absolute_difference_in_changes_between_members_as_percent_of_their_mean_size": null}, "ωB97M-V against r²SCAN+rVV10": {"on_each_member's_sign": {"agree": 3, "disagree": 0}, "on_each_pair's_order": {"agree": 0, "disagree": 0, "too_close_to_tell": 3}, "mean_difference": -0.14, "mean_absolute_difference_as_percent_of_the_mean_size": 40.4, "mean_absolute_difference_in_changes_between_members_as_percent_of_their_mean_size": null}, "RPBE against r²SCAN+rVV10": {"on_each_member's_sign": {"agree": 0, "disagree": 4}, "on_each_pair's_order": {"agree": 0, "disagree": 0, "too_close_to_tell": 6}, "mean_difference": 0.72, "mean_absolute_difference_as_percent_of_the_mean_size": 210.2, "mean_absolute_difference_in_changes_between_members_as_percent_of_their_mean_size": null}, "CCSD(T) on a cluster against r²SCAN+rVV10": {"on_each_member's_sign": {"agree": 3, "disagree": 0}, "on_each_pair's_order": {"agree": 0, "disagree": 0, "too_close_to_tell": 3}, "mean_difference": -0.123, "mean_absolute_difference_as_percent_of_the_mean_size": 35.6, "mean_absolute_difference_in_changes_between_members_as_percent_of_their_mean_size": null}}}, {"quantity": "the reaction energy, in eV", "methods_and_checks": [{"for": ["none", "with one C atom just under the site", "with one Ge atom just under the site"], "about": "Plane-wave PAW DFT on slabs in the DFT code, with no zero-point terms. A learned potential proposed the structures, r²SCAN+rVV10 converged them, and any other method is a single point on those. This sort of step hasn't been checked against measurements. Where 17 of our saddles' energies from the gas were set against experiments, mostly for small molecules on silicon and metals, r²SCAN+rVV10 was off by 0.38 eV on average (70% of their mean size), and too low in 16. On the same structures the error was 0.30 eV (55%) in rev-vdW-DF2, 0.28 eV (51%) in RPBE. RPBE has no dispersion term, so can put a state that dispersion binds, as it does a large adsorbed molecule, far too high. The methods' agreement is therefore also counted without it. A value “on a cluster” is a hybrid's on the slab, corrected to the named method on a cluster that is cut from it, and so isn't independent of that hybrid's."}, {"for": ["with one P atom just under the site"], "about": "Plane-wave PAW DFT on slabs in the DFT code, with no zero-point terms. A learned potential proposed the structures, r²SCAN+rVV10 converged them, and any other method is a single point on those. This sort of step hasn't been checked against measurements. Where 17 of our saddles' energies from the gas were set against experiments, mostly for small molecules on silicon and metals, r²SCAN+rVV10 was off by 0.38 eV on average (70% of their mean size), and too low in 16. On the same structures the error was 0.30 eV (55%) in rev-vdW-DF2, 0.28 eV (51%) in RPBE. RPBE has no dispersion term, so can put a state that dispersion binds, as it does a large adsorbed molecule, far too high. The methods' agreement is therefore also counted without it."}], "members": [{"member": "none", "note": "Its own record lists a doubt.", "r²SCAN+rVV10": -0.15, "CCSD(T) on a cluster": -0.18, "HSE06-D3(BJ)": -0.26, "rev-vdW-DF2": -0.17, "RPBE": 0.03, "ωB97M-V": -0.16}, {"member": "with one C atom just under the site", "r²SCAN+rVV10": -0.1, "CCSD(T) on a cluster": -0.15, "HSE06-D3(BJ)": -0.22, "rev-vdW-DF2": -0.12, "RPBE": 0.17, "ωB97M-V": -0.14}, {"member": "with one Ge atom just under the site", "note": "Its own record lists a doubt.", "r²SCAN+rVV10": -0.14, "CCSD(T) on a cluster": -0.18, "HSE06-D3(BJ)": -0.26, "rev-vdW-DF2": -0.16, "RPBE": 0.03, "ωB97M-V": -0.16}, {"member": "with one P atom just under the site", "note": "Its own record lists a doubt. The program warned of one of its states in HSE06-D3(BJ).", "r²SCAN+rVV10": -0.14, "HSE06-D3(BJ)": -0.25, "rev-vdW-DF2": -0.15, "RPBE": 0.1}], "agreement": {"margin": 0.03, "all methods but CCSD(T) on a cluster and RPBE": {"on_each_member's_sign": {"agree": 4, "disagree": 0}, "on_each_pair's_order": {"agree": 0, "disagree": 0, "too_close_to_tell": 6}}, "all methods": {"on_each_member's_sign": {"agree": 0, "disagree": 2, "too_close_to_tell": 2}, "on_each_pair's_order": {"agree": 0, "disagree": 0, "too_close_to_tell": 6}}, "HSE06-D3(BJ) against r²SCAN+rVV10": {"on_each_member's_sign": {"agree": 4, "disagree": 0}, "on_each_pair's_order": {"agree": 2, "disagree": 0, "too_close_to_tell": 4}, "mean_difference": -0.115, "mean_absolute_difference_as_percent_of_the_mean_size": 86.8, "mean_absolute_difference_in_changes_between_members_as_percent_of_their_mean_size": null}, "rev-vdW-DF2 against r²SCAN+rVV10": {"on_each_member's_sign": {"agree": 4, "disagree": 0}, "on_each_pair's_order": {"agree": 2, "disagree": 0, "too_close_to_tell": 4}, "mean_difference": -0.0175, "mean_absolute_difference_as_percent_of_the_mean_size": 13.2, "mean_absolute_difference_in_changes_between_members_as_percent_of_their_mean_size": null}, "ωB97M-V against r²SCAN+rVV10": {"on_each_member's_sign": {"agree": 3, "disagree": 0}, "on_each_pair's_order": {"agree": 0, "disagree": 0, "too_close_to_tell": 3}, "mean_difference": -0.0233, "mean_absolute_difference_as_percent_of_the_mean_size": 17.9, "mean_absolute_difference_in_changes_between_members_as_percent_of_their_mean_size": 60.0}, "RPBE against r²SCAN+rVV10": {"on_each_member's_sign": {"agree": 0, "disagree": 2, "too_close_to_tell": 2}, "on_each_pair's_order": {"agree": 3, "disagree": 0, "too_close_to_tell": 3}, "mean_difference": 0.215, "mean_absolute_difference_as_percent_of_the_mean_size": 162.3, "mean_absolute_difference_in_changes_between_members_as_percent_of_their_mean_size": null}, "CCSD(T) on a cluster against r²SCAN+rVV10": {"on_each_member's_sign": {"agree": 3, "disagree": 0}, "on_each_pair's_order": {"agree": 0, "disagree": 0, "too_close_to_tell": 3}, "mean_difference": -0.04, "mean_absolute_difference_as_percent_of_the_mean_size": 30.8, "mean_absolute_difference_in_changes_between_members_as_percent_of_their_mean_size": 40.0}}}]}